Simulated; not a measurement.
{"formula": "V4CoAuC2", "space_group": "P-6m2", "property": "altermagnetism and spin splitting", "method": {"name": "r²SCAN", "program": "dft", "known_error": "Its classing of a given order agreed with a second analysis for all 137 antiferromagnets in our tests, so it is as sure as the calculated order and structure."}, "notes": ["The values leave out spin–orbit coupling.", "The remaining notes are on the crystal's structure and ground state.", "r²SCAN puts the magnetic metals Cr, Fe and Co too low in energy beside many of their compounds, so one that has been made can seem unstable, most of all where that element is among its competing phases.", "r²SCAN can give a metal moments that are too large, or that the real one lacks, and can choose the wrong order."], "values": {"is_altermagnet": false, "largest_spin_moment_within_a_sphere_μB": 1.74}, "structure": {"cell": {"a": 2.887, "c": 12.934}, "sites": [["V", "2g", 0, 0, 0.325], ["V", "2h", "1/3", "2/3", 0.1533], ["Co", "1a", 0, 0, 0], ["Au", "1d", "1/3", "2/3", 0.5], ["C", "2i", "2/3", "1/3", 0.2402]], "relaxed_in": "r²SCAN", "starting_structure": "a calculated one from the Open Quantum Materials Database"}, "ground_state": {"method": "r²SCAN", "program": "dft", "energy_above_hull_meV_per_atom": 90, "magnetic_order": "antiferromagnetic"}, "notes_on_the_results": {"notes": ["In the calculated order, spins are opposed in 2/3 of the Co–Co pairs at 2.89 Å. The real crystal's pattern can be another.", "It isn't an altermagnet, since a translation takes one spin's atoms to the other's, which makes the two spins' bands the same at every k-point. None of the orders that were searched is one."]}}